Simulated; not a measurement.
{"formula": "Y12Cu5Al", "space_group": "Immm", "property": "optical response and colour of a metal", "method": {"name": "r²SCAN", "program": "dft", "known_error": "In our tests on 21 metals, its reflectance near 633 nm missed the measured one by 4 percentage points in the median, but by 19 to 28 in copper, TiN and AuAl₂, and in an earlier test by 38 in VN."}, "notes": ["The spectrum is that of independent particles, without local fields or spin–orbit coupling. The free electrons' damping isn't calculated, but taken as 0.1 eV. The transitions between bands are smeared by 0.1 eV, and their lifetimes, which would smooth peaks and dips, are left out.", "A reflectance is a flat surface's at normal incidence, and the colour is that of its mirror reflection in daylight. They and ε are means over polarisations. The film is free-standing and has that mean ε, and the sunlight is AM1.5G. The sphere is far smaller than the wavelength, and a value for a range is a mean over photon energy.", "r²SCAN puts the filled d bands of Cu too high, so any transitions from them begin too low, in a true metal by some tenths of an eV.", "The lowest plasmon is taken as the first energy at which ε₁ rises through zero with an ε₂ under 2, or under 5 if that zero is sharp. The strongest peak of energy loss can lie far higher. Over 8 eV ε₁ often grazes zero, so the plasmon can be many eV wide, and another zero could have counted. Its energy hasn't been tested against measurement."], "structure": {"cell": {"a": 9.465, "b": 9.73, "c": 10.048}, "sites": [["Y", "8l", 0, 0.1891, 0.2293], ["Y", "8m", 0.3025, 0, 0.3245], ["Y", "8n", 0.2832, 0.1796, 0], ["Cu", "2a", 0, 0, 0], ["Cu", "4g", 0, 0.3576, 0], ["Cu", "4j", 0.5, 0, 0.121], ["Al", "2c", 0.5, 0.5, 0]], "relaxed_in": "r²SCAN", "starting_structure": "a guess, made by putting other elements into a known structure and scaling its cell"}, "values": {"unscreened_plasma_energy_of_free_electrons_eV": 1.7, "least_unscreened_plasma_energy_over_polarisations_eV": 1.54, "polarisation_of_plasmon_and_onset": "along c", "lowest_plasmon_eV": 12.37, "interband_onset_eV": null, "reflectance_percent": {"450 nm": 52, "550 nm": 53, "633 nm": 60, "650 nm": 60}, "permittivity_at_633_nm": {"ε1": -6.7, "ε2": 16}, "interband_ε2": {"0.5 eV": 76, "0.75 eV": 53, "1 eV": 36, "1.25 eV": 32, "1.5 eV": 24, "2 eV": 15, "3 eV": 8.3, "5 eV": 5.1}, "plasmonic_quality_−ε1/ε2_at_633_nm": 0.42, "colour_CIELAB": {"L*": 79, "a*": 3, "b*": 3, "C*": 4}, "sunlight_absorbed_by_an_opaque_piece_percent": 41, "daylight_through_a_10_nm_film_percent": 32, "width_of_hyperbolic_range_eV": 0.0, "absorption_of_a_small_sphere_in_water_um2_per_um3": {"400 to 700 nm": 24, "700 to 1350 nm": 5.4}, "mean_interband_ε2_from_800_to_2500_nm": 42}, "ground_state": {"method": "r²SCAN", "program": "dft", "energy_above_hull_meV_per_atom": 13, "magnetic_order": "none"}, "notes_on_the_results": {"notes": ["The free electrons' plasma energy is 1.70 eV (1.6 along a, 1.5 along b and 1.9 along c). The plasmon is given for light polarised along c, where the crystal conducts best. That polarisation's ε₁ first rises through zero at 0.17 eV, but with an ε₂ of 196 that is too damped to count as a plasmon. The lowest zero that is sharp, or has little loss, is the plasmon at 12.37 eV.", "Up to 8 eV, the mean ε₂ of the transitions between bands has a local peak of 4.1 at 7.4 eV. For light polarised along c, the ε₂ of the transitions between bands is already over 1 at 0.3 eV, the lowest energy that is looked at, so no onset is given. A clear window, in which it stays under 1 just above the plasmon, is looked for only where the plasmon lies under 5 eV.", "At 633 nm, depending on the polarisation, it reflects 61% along a, 56% along b and 62% along c, a contrast of 7 points by the unrounded values.", "The absorption of a small sphere of it in water has no strong, clear peak between 0.5 and 5 eV, but rises to 88 μm² per μm³ by 5 eV. The sphere's plasmon needs ε₁ near −3.5 and a small ε₂.", "From 0.36 eV to 0.71 eV, ε₁ is negative for one polarisation and positive for another, and that is the widest of several such stretches. But to count as hyperbolic it has to be larger in size than ε₂ in both, and no such range is 0.05 eV wide. Within that stretch it comes nearest at 0.44 eV, where ε is −8.3 + 81i along a, 35 + 93i along b and 10 + 80i along c."]}, "run_times": {"this_property": ["r²SCAN single point with independent-particle optics (18 atoms, 5×5×5 k-mesh, 303 bands, k·p interpolation between the k-points): 56 s on 16 vCPUs (AMD EPYC)."]}}